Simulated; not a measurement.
{"material": "amorphous Zn₇₇Al₁₆Sn₇ oxide", "family": "amorphous oxide semiconductors", "design": {"base": "Zn", "second": "Al", "second_percent": 16, "third": "Sn", "third_percent": 7, "fourth": null, "fourth_percent": 0}, "nominal_atomic_percent": {"Al": 7.44, "O": 53.49, "Sn": 3.26, "Zn": 35.81}, "method": "One cell of this glass, which learned potentials quenched from the melt and DFT then relaxed. One cell's values scatter about the glass's. Springs kept the hot anions from pairing. So fast a quench leaves more disorder than a real glass has, and the composition may really crystallise or unmix. VASP then calculated the cells in r²SCAN+rVV10 at one k-point, without spin. A cell counts as relaxed if no force is over 0.15 eV/Å. A learned potential proposes how the ions follow a strain or a field, and directions in which it slides are pinned. That can leave one cell's modulus a fifth too high. The moduli are Voigt's averages, an upper bound. Neighbours are counted within 1.32 times the cation's usual distance to its three nearest anions, and their means are over the cations. The mean bond length averages each kind of bond's median. The formation energy is from the elements' crystals and molecules, whose runs had their own cutoff and k-meshes, with no correction. The electrons' responses are plain r²SCAN's. ε∞ is from our DFT code, by perturbation theory on a 3×3×3 mesh, with the cells as VASP had relaxed them. The ions' part of κ is VASP's, with Born charges from a finite field at one k-point. The spectrum is VASP's, of independent electrons on a 3×3×3 mesh, with the empty bands raised by HSE06's shift. Tauc's line is fitted where α is 30,000 to 200,000 per cm, and no gap is given where it ends well below the cells' lowest transitions. The index is at 633 nm, from our DFT code's ε∞, with that spectrum's dispersion.", "check_against_measurements": {"summary": "Against measurements on dense films and bulk glasses of oxides and oxynitrides, this method's mean error, and its root-mean-square error in a change, were: density 1% low and 5% (45 cases); Young's modulus 18% low and 21% (29 cases); index 1% high and 3% (34 cases); dielectric constant κ 3% low and 37% (76 cases); Tauc gap 13% low and 23% (31 cases, and 1 with no value). Over amorphous materials of all sorts, they were 1% high and 2% for 50 bond lengths, and 1% high and 13% for 53 coordination numbers. No formation energy or thermal conductivity was compared. Those cases had ε∞ from VASP's finite field at one k-point, so the index and κ with our DFT code's ε∞ haven't been compared with measurements.", "properties": {"density": {"bar": "met", "least_change_taken_as_resolved": "12%"}, "Young's modulus": {"bar": "missed, with an error in a change of 21% (23% among films), against a bar of 11% and 64% for predicting no change", "least_change_taken_as_resolved": "26%"}, "refractive index": {"bar": "missed, with an error in a change of 4.1% among films, against a bar of 3.5% and 19% for predicting no change", "least_change_taken_as_resolved": "7%"}, "dielectric constant κ": {"bar": "missed, with an error in a change of 37% (45% among films), against a bar of 15% and 90% for predicting no change", "least_change_taken_as_resolved": "57%"}, "mean bond length": {"bar": "missed, with an error in a change of 2.7% among films, against a bar of 2% and 22% for predicting no change", "least_change_taken_as_resolved": "4%"}, "mean coordination number": {"bar": "missed, with an error in a change of 13% (15% among films), against a bar of 10% and 69% for predicting no change", "least_change_taken_as_resolved": "17%"}}}, "atoms_in_the_cell": {"Al": 8, "O": 54, "Sn": 3, "Zn": 36}, "density_g_per_cm3": 5.21, "youngs_modulus_gpa": 105.909, "mean_coordination": 4.234, "mean_bond_length_angstrom": 1.952, "formation_energy_ev_per_atom": -1.899, "static_dielectric_constant": 12.813, "refractive_index": 2.009, "bulk_modulus_gpa": 112.495, "shear_modulus_gpa": 39.427, "electronic_dielectric_constant": 3.86, "hse06_gap_between_levels_at_gamma_ev": 2.722, "failures": [], "structure_from_the_learned_potential": {"cubic_cell_side_angstrom": 10.663, "positions_angstrom": {"Al": [[9.237, 2.612, 6.967], [2.943, 7.546, 7.779], [6.839, 0.248, 7.8], [9.883, 9.104, 1.483], [4.068, 9.994, 6.531], [4.417, 6.149, 3.116], [6.043, 0.754, 3.028], [2.196, 5.838, 10.148]], "O": [[1.019, 5.048, 6.5], [3.755, 9.076, 8.047], [1.735, 7.116, 9.004], [5.973, 6.753, 2.621], [7.912, 3.154, 10.214], [2.911, 9.565, 0.251], [6.732, 5.756, 9.867], [5.877, 8.386, 0.143], [6.932, 3.7, 2.468], [8.148, 9.184, 1.72], [4.764, 1.88, 3.498], [10.505, 10.294, 5.295], [4.715, 3.501, 0.144], [6.838, 6.498, 6.738], [0.083, 1.981, 10.138], [3.319, 7.467, 2.567], [7.543, 0.954, 3.966], [10.626, 8.065, 2.775], [1.327, 5.338, 3.697], [8.385, 10.41, 9.728], [10.064, 5.264, 9.277], [9.522, 2.479, 5.263], [0.64, 9.866, 8.403], [2.004, 7.759, 6.299], [8.648, 6.084, 1.46], [2.3, 4.28, 9.263], [5.907, 0.348, 9.417], [2.527, 10.344, 3.398], [8.289, 8.215, 4.48], [9.066, 5.008, 4.323], [1.463, 2.52, 4.303], [3.636, 3.244, 6.111], [5.542, 9.75, 2.878], [9.554, 2.995, 2.331], [4.002, 6.079, 7.747], [10.252, 8.339, 10.597], [4.157, 5.942, 4.864], [8.512, 4.184, 7.262], [1.167, 5.813, 0.845], [0.184, 10.563, 1.777], [4.629, 8.747, 5.456], [3.85, 6.253, 10.584], [5.337, 0.54, 6.89], [2.123, 2.215, 1.455], [7.902, 1.687, 7.695], [3.027, 1.371, 9.057], [5.388, 3.376, 8.375], [2.74, 0.458, 6.153], [6.381, 1.095, 1.279], [3.943, 4.479, 2.812], [9.756, 7.81, 7.379], [7.811, 9.781, 6.903], [6.666, 3.643, 5.183], [0.22, 2.275, 7.496]], "Sn": [[8.169, 2.945, 3.834], [4.962, 5.078, 9.382], [6.888, 10.045, 0.393]], "Zn": [[8.03, 7.93, 6.442], [2.711, 4.441, 7.219], [0.103, 1.87, 1.472], [0.684, 9.796, 3.646], [1.371, 8.87, 9.924], [2.3, 0.235, 1.566], [6.128, 2.291, 10.143], [0.552, 9.016, 6.593], [2.944, 2.732, 10.458], [5.164, 3.235, 2.007], [0.801, 1.342, 5.702], [0.199, 4.123, 4.832], [2.134, 3.687, 2.855], [2.173, 6.186, 5.199], [8.906, 1.593, 9.744], [1.444, 6.808, 2.452], [10.083, 6.377, 0.226], [6.851, 8.403, 3.251], [0.062, 6.214, 7.672], [5.167, 6.996, 6.098], [9.164, 6.715, 3.355], [7.816, 5.291, 5.714], [4.113, 8.043, 0.828], [9.464, 9.121, 8.796], [8.157, 4.792, 9.049], [1.144, 0.988, 8.707], [0.385, 3.618, 9.125], [6.871, 6.761, 0.882], [3.966, 1.905, 7.402], [4.022, 10.371, 9.477], [8.355, 4.116, 1.223], [4.754, 3.861, 4.69], [3.909, 9.044, 3.702], [6.628, 3.167, 7.008], [3.109, 1.399, 4.411], [8.498, 10.262, 5.055]]}}, "structure_relaxed_by_dft": {"cubic_cell_side_angstrom": 10.65, "positions_angstrom": {"Al": [[9.229, 2.599, 6.957], [2.942, 7.535, 7.783], [6.795, 0.278, 7.733], [9.857, 9.095, 1.474], [4.038, 9.976, 6.509], [4.396, 6.141, 3.109], [6.026, 0.753, 3.016], [2.209, 5.812, 10.153]], "O": [[1.017, 5.043, 6.501], [3.767, 9.06, 8.027], [1.753, 7.097, 9.016], [5.953, 6.744, 2.618], [7.903, 3.156, 10.184], [2.934, 9.561, 0.255], [6.731, 5.767, 9.844], [5.881, 8.375, 0.111], [6.923, 3.697, 2.45], [8.121, 9.131, 1.74], [4.759, 1.882, 3.497], [10.472, 10.281, 5.29], [4.714, 3.496, 0.12], [6.822, 6.465, 6.776], [0.106, 2.0, 10.134], [3.301, 7.459, 2.565], [7.525, 0.949, 3.951], [10.601, 8.062, 2.775], [1.309, 5.346, 3.697], [8.48, 10.392, 9.864], [10.05, 5.262, 9.264], [9.502, 2.461, 5.252], [0.653, 9.848, 8.412], [2.005, 7.755, 6.305], [8.632, 6.078, 1.465], [2.311, 4.271, 9.24], [5.954, 0.33, 9.378], [2.51, 10.334, 3.398], [8.259, 8.198, 4.501], [9.055, 5.002, 4.313], [1.451, 2.524, 4.29], [3.623, 3.235, 6.079], [5.521, 9.739, 2.837], [9.544, 3.009, 2.324], [4.003, 6.078, 7.741], [10.268, 8.3, 10.602], [4.154, 5.932, 4.855], [8.513, 4.177, 7.235], [1.176, 5.737, 0.86], [0.176, 10.55, 1.769], [4.64, 8.744, 5.434], [3.859, 6.232, 10.59], [5.296, 0.55, 6.849], [2.13, 2.209, 1.463], [7.892, 1.683, 7.689], [3.046, 1.362, 9.05], [5.376, 3.371, 8.344], [2.702, 0.442, 6.143], [6.365, 1.099, 1.268], [3.924, 4.478, 2.789], [9.739, 7.813, 7.393], [7.796, 9.775, 6.919], [6.659, 3.647, 5.161], [0.22, 2.263, 7.495]], "Sn": [[8.16, 2.953, 3.821], [4.964, 5.074, 9.362], [6.893, 10.028, 0.406]], "Zn": [[7.999, 7.919, 6.477], [2.715, 4.438, 7.196], [0.102, 1.868, 1.479], [0.674, 9.78, 3.645], [1.387, 8.854, 9.935], [2.289, 0.23, 1.562], [6.126, 2.283, 10.113], [0.544, 9.021, 6.593], [2.934, 2.723, 10.451], [5.153, 3.237, 1.983], [0.793, 1.338, 5.694], [0.194, 4.122, 4.841], [2.107, 3.707, 2.835], [2.172, 6.189, 5.188], [8.911, 1.596, 9.741], [1.422, 6.808, 2.436], [10.079, 6.348, 0.237], [6.821, 8.391, 3.27], [0.066, 6.223, 7.667], [5.168, 6.985, 6.091], [9.144, 6.709, 3.357], [7.805, 5.303, 5.697], [4.131, 8.032, 0.834], [9.463, 9.116, 8.822], [8.149, 4.806, 9.013], [1.153, 0.984, 8.723], [0.39, 3.624, 9.098], [6.869, 6.757, 0.884], [3.943, 1.92, 7.391], [4.052, 10.353, 9.463], [8.344, 4.12, 1.197], [4.753, 3.839, 4.66], [3.888, 9.036, 3.687], [6.623, 3.19, 6.985], [3.098, 1.407, 4.397], [8.476, 10.245, 5.044]]}}, "run_times": ["r²SCAN response to a field in our DFT code, 4 runs (99 to 101 atoms): 24 to 28 s each on one H100."]}